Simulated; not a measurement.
{"formula": "Al2O3", "space_group": "Pm", "property": "orbital make-up of the electronic states", "method": {"name": "r²SCAN, with Löwdin's projections of the states", "program": "our DFT code", "known_error": "In our tests on 61 crystals, our DFT code and VASP agreed within 0.05 eV on a centre and 1 point on a share nine times in ten, but another choice of orbitals often changes a share by 10 to 60% of itself, and typically moves a centre by 0.1 eV, or by 0.3 for an early metal's d and 0.7 for a metal's p."}, "notes": ["Our DFT code projects the states on free atoms' orbitals, made orthogonal by Löwdin's method, and our own script averages over energy, so counts and shares are approximate.", "A shell's centre is the mean energy of the middle 80% of its filled states, over all its element's atoms, and its marks are the means around their 10% and 90% points. Its count includes its share of the bonds, so a formally empty shell has one too.", "What a shell has below the lowest energy that is counted, as in the 2s bands of N, O and F, is left out, so its count can be short.", "Energies are from the valence-band top, and states are counted down to −12 eV. A shell may have gaps between its marks, so its centre is a mean and needn't be a level. Weight in a distant band can pull a mark far out, and the centre too.", "The shares of the highest filled and the lowest empty state are means over any states that are degenerate with them. Those within 0.3 eV can differ, since a flatter band nearby can outweigh that state.", "The remaining notes are on the crystal's structure and ground state.", "The gap in r²SCAN is typically 20 to 30% too narrow, by our tests."], "caution": "Some of these results are doubtful; see the notes after them.", "values": {"filled_shells": {"Al 3p": {"electrons_per_atom": 0.7, "centre_eV": -3.59, "lower_mark_eV": -5.4, "upper_mark_eV": -1.6}, "O 2p": {"electrons_per_atom": 5.2, "centre_eV": -2.6, "lower_mark_eV": -5.3, "upper_mark_eV": -0.6}}, "shares_within_0.3_eV_of_the_valence_band_top_percent": {"O 2p": 97, "Al 3p": 1, "the rest": 2}, "shares_within_0.3_eV_of_the_conduction_band_bottom_percent": {"Al 3p": 12, "O 2p": 5, "the rest": 83}, "shares_of_the_highest_filled_state_percent": {"O 2p": 96, "Al 3p": 1, "the rest": 3}, "shares_of_the_lowest_empty_state_percent": {"Al 3p": 5, "O 2p": 3, "the rest": 92}}, "structure": {"cell": {"a": 7.202, "b": 3.043, "c": 7.588, "beta": 90.67}, "sites": [["Al", "1a", 0, 0, 0], ["Al", "1a", 0.0466, 0, 0.442], ["Al", "1a", 0.6201, 0, 0.8973], ["Al", "1a", 0.621, 0, 0.2832], ["Al", "1b", 0.3072, 0.5, 0.1398], ["Al", "1b", 0.8223, 0.5, 0.6509], ["O", "1a", 0.1584, 0, 0.2422], ["O", "1a", 0.4294, 0, 0.0456], ["O", "1a", 0.7755, 0, 0.1], ["O", "1a", 0.7873, 0, 0.4688], ["O", "1a", 0.8751, 0, 0.7879], ["O", "1b", 0.0633, 0.5, 0.5509], ["O", "1b", 0.1165, 0.5, 0.9778], ["O", "1b", 0.4982, 0.5, 0.3134], ["O", "1b", 0.5997, 0.5, 0.7742]], "relaxed_in": "r²SCAN", "starting_structure": "a calculated one from the Materials Project"}, "ground_state": {"method": "r²SCAN", "program": "our DFT code", "energy_above_hull_meV_per_atom": 114, "magnetic_order": "none"}, "notes_on_the_results": {"notes": ["The rest of the states lies in shells that aren't named, such as most elements' outer s, or in no orbital, as between the atoms. At the conduction-band bottom it is so large that the named shells are a poor description.", "The remaining notes are on the crystal's structure and ground state.", "The crystal's relaxation began in space group Pm with 30 atoms in the primitive cell, and ended within 0.03 Å of a smaller cell in that group.", "The crystal lies 114 meV per atom above another structure of this formula, a measured one (COD 2300448) in space group R-3c."]}, "run_times": {"this_property": ["Our DFT code, r²SCAN single point with density of states (15 atoms, 128 k-points, 1,152-point k-mesh for the density of states): 41 s on 16 vCPUs (Intel Xeon)."]}}